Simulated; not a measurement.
{"formula": "La2MgO4", "space_group": "Cmce", "property": "electronic permittivity and Born charges", "method": {"name": "HSE06 perturbation theory, with the ions held, on the structure from r²SCAN", "program": "dft", "known_error": "In our tests of HSE06 on 19 crystals without moments, the electronic permittivity was typically 2% from the measured one, and at worst 35% too low."}, "notes": ["The indices and the reflectance, at normal incidence, hold well below the gap and above the vibrations, and the polarisability is by Clausius and Mossotti's relation. A single permittivity is a mean over directions, and the single index and the reflectance follow from the mean electronic permittivity. The principal indices are listed lowest first, and the birefringence is their spread.", "Tensors have x along a and y in the plane of a and b, and a Born tensor is that of the atom at its site's listed position, with a row for each direction of the field. An element's sites are numbered in the structure's order.", "The structure's stability wasn't tested in HSE06.", "The remaining notes are on the crystal's structure and ground state.", "The gap in r²SCAN is typically 20 to 30% too narrow, by our tests."], "structure": {"cell": {"a": 5.51, "b": 12.469, "c": 5.601}, "sites": [["La", "8f", 0, 0.1375, 0.4891], ["Mg", "4a", 0, 0, 0], ["O", "8e", 0.25, 0.4861, 0.25], ["O", "8f", 0, 0.1776, 0.0559]], "relaxed_in": "r²SCAN", "starting_structure": "a calculated one from the Alexandria database"}, "values": {"electronic_permittivity": 4.19, "refractive_index": 2.05, "principal_refractive_indices": [2.001, 2.034, 2.102], "birefringence": 0.1, "reflectance_below_the_gap": 0.118, "electronic_polarisability_Å3_per_formula_unit": 11.8, "electronic_permittivity_tensor": [[4.01, 0, 0], [0, 4.42, 0], [0, 0, 4.14]], "born_charges_e": [{"site": "La", "mean": 4.08, "tensor": [[3.68, 0, 0], [0, 4.58, -0.26], [0, -0.04, 3.99]]}, {"site": "Mg", "mean": 1.95, "tensor": [[1.87, 0, 0], [0, 2.06, 0.07], [0, 0.09, 1.9]]}, {"site": "O1", "mean": -2.47, "tensor": [[-2.35, 0, -0.51], [0, -2.6, 0], [-0.49, 0, -2.45]]}, {"site": "O2", "mean": -2.59, "tensor": [[-2.26, 0, 0], [0, -3.02, 0.41], [0, 0.38, -2.49]]}]}, "ground_state": {"method": "r²SCAN", "program": "dft", "energy_above_hull_meV_per_atom": 35, "magnetic_order": "none"}, "run_times": {"this_property": ["HSE06 single point (14 atoms, 3×3×3 k-mesh): 12 s on 16 vCPUs (AMD EPYC).", "HSE06 DFPT permittivity and Born charges with their ground state, 2 runs (14 atoms): 8.6 min (3×3×3 k-mesh) and 9.1 min (48 k-points) on 16 vCPUs (AMD EPYC).", "Together these used 4.8 vCPU-hours."]}}